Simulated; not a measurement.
{"formula": "Gd3Ga5O12", "space_group": "Ia-3d", "property": "the elastic constants, and the bulk, shear and Young's moduli", "method": {"name": "small strains, starting from the crystal as relaxed in BLYP", "program": "our DFT code", "run_in": "BLYP", "as_run": ["Our DFT code strained the relaxed crystal, in BLYP."], "in_general": "The cell is strained slightly along each independent direction, its atoms are relaxed, and the elastic constants are read from the stresses, in the ground state's own method and magnetic order. The moduli are Hill's means for a dense polycrystal at 0 K. They say how a perfect crystal gives at first, and nothing of when it yields or breaks. Our DFT code, VASP or ABINIT gives the forces and stresses, and our own scripts fit the constants to them. Outside our DFT code they also relax the atoms, and they correct VASP's stress for its cutoff."}, "notes": ["Our DFT code strained the relaxed crystal, in BLYP."], "values": {"bulk_modulus_in_GPa": 141, "shear_modulus_in_GPa": 75, "Young's_modulus_in_GPa": 191}, "structure": {"cell": {"a": 12.636}, "sites": [["Gd", "24c", 0.125, 0, 0.25], ["Ga", "16a", 0, 0, 0], ["Ga", "24d", 0.375, 0, 0.25], ["O", "96h", 0.0277, 0.0535, 0.6501]], "relaxed_in": "BLYP", "starting_structure": "a measured one from the Crystallography Open Database"}, "notes_on_the_results": {"notes": ["Elastic constants in GPa (atoms relaxed under strains of about 1%, averaged over magnetic domains): C₁₁ = 233, C₁₂ = 94.9, C₄₄ = 79.2.", "A polycrystal, by Hill's mean: bulk modulus 141 GPa, shear modulus 74.9 GPa, Young's modulus 191 GPa, Poisson's ratio 0.27."]}, "run_times": {"this_calculation": ["Our DFT code, BLYP relaxation in a fixed cell for the elastic constants, 5 runs (80 atoms, 3×3×3 k-mesh, spin-polarised): from 6.2 min (3 steps) to 41 min (6 steps) on 16 vCPUs (Intel Xeon), summing to 2.2 h."]}}